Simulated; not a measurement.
{"formula": "YS", "space_group": "Fm-3m", "property": "the elastic constants, and the bulk, shear and Young's moduli", "method": {"name": "small strains, starting from the crystal as relaxed in revTPSS", "program": "VASP 6.6.1", "run_in": "revTPSS", "as_run": ["VASP strained the relaxed crystal, in revTPSS."], "in_general": "The cell is strained slightly along each independent direction, its atoms are relaxed, and the elastic constants are read from the stresses, in the ground state's own method and magnetic order. The moduli are Hill's means for a dense polycrystal at 0 K. They say how a perfect crystal gives at first, and nothing of when it yields or breaks. Our DFT code, VASP or ABINIT gives the forces and stresses, and our own scripts fit the constants to them. Outside our DFT code they also relax the atoms, and they correct VASP's stress for its cutoff."}, "notes": ["VASP strained the relaxed crystal, in revTPSS."], "caution": "Some of these results are doubtful; see the notes after them.", "structure": {"cell": {"a": 5.514}, "sites": [["Y", "4a", 0, 0, 0], ["S", "4b", 0.5, 0.5, 0.5]], "relaxed_in": "revTPSS", "starting_structure": "a measured one from the Crystallography Open Database"}, "values": {"bulk_modulus_in_GPa": 98, "shear_modulus_in_GPa": 46, "Young's_modulus_in_GPa": 120}, "notes_on_the_results": {"notes": ["Elastic constants in GPa (atoms relaxed under strains of about 2%): C₁₁ = 250, C₁₂ = 22.5, C₄₄ = 22.8.", "A polycrystal, by Hill's mean: bulk modulus 98.3 GPa, shear modulus 46.3 GPa, Young's modulus 120 GPa, Poisson's ratio 0.30. The crystal is so anisotropic that the mean is only a rough guide, since Reuss's and Voigt's bounds put the shear modulus between 33.5 and 59.2 GPa."]}, "run_times": {"this_calculation": ["The learned potential PET-OMat, finite-difference Hessian to precondition DFT's relaxation, 2 runs (2 atoms): 1 s each on 4 vCPUs (AMD EPYC).", "VASP, revTPSS relaxation in a fixed cell for the elastic constants, 2 runs (2 atoms, 21×21×21 k-mesh, 1 step): 3.5 to 3.6 min each on 16 vCPUs (AMD EPYC).", "Together these used 1.9 vCPU-hours."]}}